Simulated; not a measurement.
{"formula": "SrPtIn", "space_group": "Pnma", "property": "phonon spectrum", "method": {"name": "harmonic phonons by finite displacements in r²SCAN", "program": "The DFT code for the forces and phonopy 4.13 for the interpolation, with our own scripts for the force constants and sums", "known_error": "In our tests on crystals that r²SCAN makes metals without moments, the entropy at 298 K was typically 2% from the measured one and at worst 13% too low (13 crystals), the highest optical frequency at Γ, without any longitudinal shift, typically 4% and at worst 14% (14), and the zone's boundary wasn't tested."}, "notes": ["The force constants are from frozen waves at 9 distinct wavevectors, on a superlattice that is at least 17 Å across.", "The electrons are smeared by 0.15 eV, which weakens any anomaly that comes from the Fermi surface.", "The sums over the modes are given whether or not the crystal survives to each temperature, and leave out anharmonicity, thermal expansion and the electrons' part.", "The k-points can move a metal's low modes far: in our tests a denser mesh raised one by half in one metal, and made a large imaginary one real in another.", "An instability that the Fermi surface causes between the calculated wavevectors could be missed, as could a weak one to a uniform strain.", "The Debye temperature is that of a Debye spectrum with the same mean frequency, and can lie far from the usual one, which rests on the sound waves.", "The dispersion's lines are in the reciprocal axes of the conventional cell, and run from Γ up to the wave that doubles the primitive cell. A point with * is interpolated, which is least sure for the lowest branches, and can make a real mode imaginary.", "Wavevectors q are in the reciprocal axes of the conventional cell.", "The values leave out spin–orbit coupling."], "structure": {"cell": {"a": 7.623, "b": 4.53, "c": 8.514}, "sites": [["Sr", "4c", 0.0304, 0.25, 0.1786], ["Pt", "4c", 0.2784, 0.25, 0.8795], ["In", "4c", 0.1463, 0.25, 0.5654]], "relaxed_in": "r²SCAN", "starting_structure": "a calculated one from the Materials Project"}, "values": {"has_imaginary_modes": false, "highest_frequency_cm-1": 160, "optical_frequencies_at_gamma_cm-1": [51, 62, 64, 65, 65, 72, 80, 81, 83, 89, 92, 94, 98, 98, 99, 101, 101, 102, 110, 115, 115, 116, 123, 126, 127, 127, 136, 139, 143, 144, 146, 151, 154], "frequencies_at_zone_boundary_cm-1": {"q = (0, 0, 1/2)": [33, 33, 42, 42, 60, 60, 66, 66, 67, 67, 84, 84, 92, 92, 94, 94, 96, 96, 104, 104, 109, 109, 110, 110, 120, 120, 121, 121, 132, 132, 138, 138, 146, 146, 157, 157], "q = (1/2, 0, 0)": [35, 35, 37, 37, 60, 60, 69, 69, 72, 72, 81, 81, 90, 90, 93, 93, 98, 98, 101, 101, 105, 105, 111, 111, 124, 124, 130, 130, 133, 133, 137, 137, 144, 144, 153, 153], "q = (1/2, 0, 1/2)": [45, 45, 51, 51, 54, 54, 56, 56, 76, 76, 76, 76, 95, 95, 96, 96, 96, 96, 103, 103, 111, 111, 111, 111, 120, 120, 127, 127, 131, 131, 133, 133, 143, 143, 159, 159], "q = (0, 1/2, 1/2)": [49, 49, 54, 54, 67, 67, 69, 69, 75, 75, 84, 84, 85, 85, 86, 86, 88, 88, 96, 96, 104, 104, 114, 114, 117, 117, 133, 133, 135, 135, 144, 144, 149, 149, 152, 152], "q = (0, 1/2, 0)": [52, 52, 56, 56, 66, 66, 70, 70, 74, 74, 77, 77, 84, 84, 92, 92, 95, 95, 100, 100, 106, 106, 107, 107, 111, 111, 125, 125, 136, 136, 148, 148, 153, 153, 155, 155], "q = (1/2, 1/2, 1/2)": [55, 55, 55, 55, 65, 65, 65, 65, 76, 76, 76, 76, 88, 88, 88, 88, 92, 92, 92, 92, 108, 108, 108, 108, 127, 127, 127, 127, 140, 140, 140, 140, 150, 150, 150, 150], "q = (1/2, 1/2, 0)": [56, 56, 56, 56, 66, 66, 66, 66, 75, 75, 75, 75, 86, 86, 86, 86, 96, 96, 96, 96, 112, 112, 112, 112, 118, 118, 118, 118, 139, 139, 139, 139, 155, 155, 155, 155]}, "dispersion_cm-1": {"(ζ, 0, 0)": {"ζ = 0": [0, 0, 0, 51, 62, 64, 65, 65, 72, 80, 81, 83, 89, 92, 94, 98, 98, 99, 101, 101, 102, 110, 115, 115, 116, 123, 126, 127, 127, 136, 139, 143, 144, 146, 151, 154], "ζ = 1/4*": [18, 19, 36, 47, 53, 63, 67, 67, 71, 80, 81, 85, 85, 93, 94, 95, 97, 100, 101, 103, 103, 106, 111, 113, 121, 124, 126, 128, 131, 135, 138, 142, 143, 146, 151, 153], "ζ = 1/2": [35, 35, 37, 37, 60, 60, 69, 69, 72, 72, 81, 81, 90, 90, 93, 93, 98, 98, 101, 101, 105, 105, 111, 111, 124, 124, 130, 130, 133, 133, 137, 137, 144, 144, 153, 153]}, "(0, ζ, 0)": {"ζ = 0": [0, 0, 0, 51, 62, 64, 65, 65, 72, 80, 81, 83, 89, 92, 94, 98, 98, 99, 101, 101, 102, 110, 115, 115, 116, 123, 126, 127, 127, 136, 139, 143, 144, 146, 151, 154], "ζ = 1/4*": [28, 39, 51, 59, 60, 62, 66, 69, 71, 74, 78, 85, 89, 91, 92, 92, 95, 97, 97, 100, 100, 107, 112, 112, 116, 120, 125, 127, 130, 136, 144, 147, 147, 150, 152, 153], "ζ = 1/2": [52, 52, 56, 56, 66, 66, 70, 70, 74, 74, 77, 77, 84, 84, 92, 92, 95, 95, 100, 100, 106, 106, 107, 107, 111, 111, 125, 125, 136, 136, 148, 148, 153, 153, 155, 155]}, "(0, 0, ζ)": {"ζ = 0": [0, 0, 0, 51, 62, 64, 65, 65, 72, 80, 81, 83, 89, 92, 94, 98, 98, 99, 101, 101, 102, 110, 115, 115, 116, 123, 126, 127, 127, 136, 139, 143, 144, 146, 151, 154], "ζ = 1/4*": [18, 21, 33, 47, 58, 58, 64, 70, 75, 76, 77, 85, 89, 91, 93, 99, 99, 99, 102, 103, 103, 110, 112, 115, 116, 120, 123, 124, 132, 134, 138, 142, 142, 146, 155, 156], "ζ = 1/2": [33, 33, 42, 42, 60, 60, 66, 66, 67, 67, 84, 84, 92, 92, 94, 94, 96, 96, 104, 104, 109, 109, 110, 110, 120, 120, 121, 121, 132, 132, 138, 138, 146, 146, 157, 157]}}, "density_of_states": {"bin_width_cm-1": 10, "percent_of_modes": [0, 0, 1, 2, 4, 6, 9, 10, 8, 14, 9, 9, 7, 8, 8, 7]}, "mean_frequency_cm-1": 99, "mean_frequency_by_element_cm-1": {"Sr": 113, "Pt": 76, "In": 109}, "debye_temperature_of_the_mean_frequency_K": 190, "widest_gap_cm-1": 0, "zero_point_energy_meV_per_atom": 18.5, "vibrational_free_energy_meV_per_atom": {"50 K": 17, "100 K": 10, "200 K": -20, "298 K": -61, "600 K": -232, "1000 K": -520}, "vibrational_entropy_J_per_K_mol_atoms": {"50 K": 7.7, "100 K": 19.9, "200 K": 35.6, "298 K": 45.2, "600 K": 62.5, "1000 K": 75.2}, "isochoric_heat_capacity_J_per_K_mol_atoms": {"50 K": 13.4, "100 K": 20.9, "200 K": 23.8, "298 K": 24.4, "600 K": 24.8, "1000 K": 24.9}, "isochoric_specific_heat_at_298_K_J_per_g_K": 0.184, "mean_on_site_force_constant_N_per_m": {"Sr": 70, "Pt": 72, "In": 87}, "rms_displacement_along_one_axis_at_298_K_Å": {"Sr": 0.1, "Pt": 0.099, "In": 0.096}, "rms_displacement_along_one_axis_at_0_K_Å": {"Sr": 0.044, "Pt": 0.036, "In": 0.039}, "rms_displacement_by_axis_at_298_K_Å": {"Sr": {"a": 0.101, "b": 0.102, "c": 0.098}, "Pt": {"a": 0.098, "b": 0.098, "c": 0.101}, "In": {"a": 0.098, "b": 0.096, "c": 0.092}}}, "ground_state": {"method": "r²SCAN", "program": "dft", "energy_above_hull_meV_per_atom": 0, "magnetic_order": "none"}, "notes_on_the_results": {"notes": ["The zone's boundary is listed only where a wave doubles the cell. The softest mode there has 52% of its kinetic energy on Pt, 28% on In and 19% on Sr, and moves the atoms mostly along a.", "The spectrum has no gap wider than 6 cm⁻¹."]}, "run_times": {"this_property": ["r²SCAN single point, 69 runs: from 17 s (12 atoms, 432 k-points) to 6.8 min (48 atoms, 108 k-points) on 16 vCPUs, summing to 2.7 h.", "phonopy, phonon spectrum and thermal properties from given force constants (12 atoms): 2 s on 4 vCPUs (Intel Xeon).", "phonopy, phonon density of states from given force constants (12 atoms): 1 s on 4 vCPUs (Intel Xeon).", "phonopy, phonon dispersion from given force constants (12 atoms): 2 s on 4 vCPUs (Intel Xeon).", "Together these used 44 vCPU-hours."]}}